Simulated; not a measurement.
{"formula": "Sr2YbSbO6", "space_group": "P2_1/c", "property": "electronic permittivity and Born charges", "method": {"name": "HSE06 perturbation theory, with the ions held, on the structure from r²SCAN, in its magnetic order", "program": "dft", "known_error": "In our tests of HSE06 on 15 magnetic insulators, beside four in which it gave no value or didn't finish, the electronic permittivity was typically 6% from the measured one, and no crystal's mean error was much over 10%, except in two compounds of Eu, whose values were 20 and 51% too high."}, "notes": ["The indices and the reflectance, at normal incidence, hold well below the gap and above the vibrations, and the polarisability is by Clausius and Mossotti's relation. A single permittivity is a mean over directions, and the single index and the reflectance follow from the mean electronic permittivity. The principal indices are listed lowest first, and the birefringence is their spread.", "Tensors have x along a and y in the plane of a and b, and a Born tensor is that of the atom at its site's listed position, with a row for each direction of the field. An element's sites are numbered in the structure's order.", "The structure's stability wasn't tested in HSE06.", "The values leave out spin–orbit coupling.", "The remaining notes are on the crystal's structure and ground state.", "r²SCAN binds trivalent Yb too weakly, by about 0.6 eV for each Yb atom beyond its usual error, and divalent YbCl₂ by 0.4, in our tests against measurement. It also puts Yb's filled 4f levels too high, which narrows the gap of a compound of divalent Yb or closes it.", "Beside the open 4f shell of trivalent Ce, Eu or Yb, the gap in r²SCAN usually opens at the 4f levels, and was 4 to 8 times too narrow in our tests on five oxides.", "With spin–orbit coupling a gap in r²SCAN is usually too narrow, so it needn't be nearer the real one than the gap without.", "r²SCAN can choose the wrong magnetic order, or give one to a crystal that really has none."], "caution": "Some of these results are doubtful; see the notes after them.", "values": {"electronic_permittivity": 3.61, "refractive_index": 1.9, "principal_refractive_indices": [1.896, 1.898, 1.905], "birefringence": 0.009, "reflectance_below_the_gap": 0.096, "electronic_polarisability_Å3_per_formula_unit": 15.3, "electronic_permittivity_tensor": [[3.63, 0, 0], [0, 3.6, 0], [0, 0, 3.6]], "born_charges_e": [{"site": "Sr", "mean": 2.5, "tensor": [[2.55, -0.1, -0.01], [-0.11, 2.49, 0], [0.01, 0, 2.47]]}, {"site": "Yb", "mean": 4.01, "tensor": [[4.04, -0.2, 0.31], [0.1, 3.99, 0.07], [-0.2, 0.1, 4.01]]}, {"site": "Sb", "mean": 4.87, "tensor": [[4.85, -0.13, -0.23], [0.08, 4.87, -0.04], [0.15, -0.07, 4.87]]}, {"site": "O1", "mean": -2.31, "tensor": [[-1.92, -0.04, -0.06], [-0.08, -1.78, 0.01], [-0.02, 0, -3.24]]}, {"site": "O2", "mean": -2.32, "tensor": [[-2.56, 0.72, 0], [0.7, -2.55, 0.05], [0.01, 0.01, -1.83]]}, {"site": "O3", "mean": -2.31, "tensor": [[-2.51, -0.67, 0.03], [-0.72, -2.58, 0.05], [0.03, 0.08, -1.83]]}]}, "structure": {"cell": {"a": 5.793, "b": 5.814, "c": 10.016, "beta": 125.12}, "sites": [["Sr", "4e", 0.2572, 0.0294, 0.7505], ["Yb", "2a", 0, 0, 0], ["Sb", "2d", 0.5, 0, 0.5], ["O", "4e", 0.1911, 0.0179, 0.2631], ["O", "4e", 0.2668, 0.7055, 0.0365], ["O", "4e", 0.3372, 0.2285, 0.0396]], "relaxed_in": "r²SCAN", "starting_structure": "a calculated one from the Materials Project"}, "ground_state": {"method": "r²SCAN", "program": "dft", "energy_above_hull_meV_per_atom": 0, "magnetic_order": "ferromagnetic", "kind_of_order_is_decided_in_this_method": false}, "notes_on_the_results": {"notes": ["Where the gap without exact exchange is narrow or closed, as it is here, HSE06's electronic permittivity can be far off.", "The remaining notes are on the crystal's structure and ground state.", "Learned potentials relaxed some other structures of this formula and put them higher, and DFT didn't calculate them, so one may still be lower.", "The magnetic order is undecided, since the lowest states are too close to rank with confidence."]}, "run_times": {"this_property": ["HSE06 single point (20 atoms, 36 k-points, spin-polarised): 30 min on 16 vCPUs (Intel Xeon).", "HSE06 DFPT permittivity and Born charges with their ground state (20 atoms, 36 k-points, spin-polarised): 38 min on 32 vCPUs (Intel Xeon).", "Together these used 28 vCPU-hours."]}}